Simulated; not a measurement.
{"formula": "CaNi2O3(O2)", "space_group": "Pmmn", "property": "a calculation that gave no result", "of": {"calculation": "spin-polarised G₀W₀", "settings": {"start": "r²SCAN"}}, "method": {"name": "spin-polarised G₀W₀, for the crystal as relaxed in r²SCAN+U (U = 2.4 eV on Ni)", "program": "VASP 6.6.1"}, "notes": ["The remaining notes are on the crystal's structure and ground state.", "In our tests on oxides, the gap in r²SCAN with a U missed measured ones by 0.5 eV on average, and was about as often too wide as too narrow.", "r²SCAN+U can choose the wrong magnetic order, or give one to a crystal that really has none.", "With a U, an order of the d orbitals can distort a crystal far more than it really does."], "structure": {"origin_choice": 2, "cell": {"a": 3.633, "b": 10.411, "c": 5.434}, "sites": [["Ca", "2a", 0.25, 0.25, 0.0583], ["Ni", "4e", 0.25, 0.6002, 0.5134], ["O", "2b", 0.25, 0.75, 0.6811], ["O", "4e", 0.25, 0.068, 0.3955], ["O", "4e", 0.25, 0.6792, 0.1881]], "relaxed_in": "r²SCAN+U (U = 2.4 eV on Ni)", "starting_structure": "a calculated one from the Alexandria database"}, "ground_state": {"method": "r²SCAN+U", "program": "our DFT code", "energy_above_hull_meV_per_atom": 124, "magnetic_order": "antiferromagnetic"}, "notes_on_the_results": {"notes": ["In so large a cell the basis's effect is found with parallel spins, and with those r²SCAN+U left no gap.", "The remaining notes are on the crystal's structure and ground state.", "The crystal's relaxation began in space group Cmcm with 16 atoms in the primitive cell, and didn't keep that symmetry."]}, "run_times": {"this_calculation": ["VASP, ground state for G₀W₀, unfinished, 2 runs (16 atoms, 2 k-points): 1.9 to 2.0 min each on 16 vCPUs (Intel Xeon)."]}}